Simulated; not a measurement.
{"formula": "P2O5", "space_group": "Pnma", "property": "lattice thermal conductivity", "of": {"temperature_K": 300}, "method": {"name": "the phonons' Boltzmann equation with three-phonon, four-phonon and isotope scattering, and wave-like tunnelling between branches, on forces from r²SCAN+rVV10", "program": "The DFT code, phono3py 4.13 and FourPhonon 1.3, with our own scripts for the force constants", "known_error": "In our test of r²SCAN+rVV10 near 300 K on 14 crystals of layers or chains, and none of molecules, it was typically a factor of 1.4 from the measured value, and mostly too high."}, "notes": ["The conductivity is a mean over directions, for the perfect lattice as it is at 0 K, whether or not that survives to this temperature.", "The force constants were fitted to the forces in 50 randomly displaced supercells, with Born charges found by perturbation theory with r²SCAN.", "Across weak bonds the value is the least sure: in three layered crystals, other random supercells moved it by 11 to 24%, and the ratio of the best direction to the worst by up to 37%.", "The strongest bonds set the cubic forces' share, which says little of a loosely held atom.", "The carriers' medians are weighted by the heat that each mode carries, and that of the free path needn't be the product of the other two. These medians follow whichever modes still carry the heat, so more scattering can raise them.", "The carriers' speed along a direction is only its part that way, and the figures that name no direction are of the mean.", "Branches are counted from the lowest at each wavevector.", "The phonons' mesh has 225 wavevectors, and a listed mode's share of the heat is that of all its equivalent wavevectors together. The modes nearest Γ also stand for the longer waves that the mesh misses, so their shares, and those of the lowest frequencies, depend on the mesh.", "Tunnelling between branches is in the conductivity, and is left out of the shares of the heat and of the medians.", "The grains' walls are taken to scatter every phonon. The values by axis within one grain have the bulk crystal's tunnelling.", "An element's sites are numbered in the order in which the structure lists them.", "Wavevectors q are in the reciprocal axes of the conventional cell.", "The remaining notes are on the crystal's structure and ground state.", "The gap in r²SCAN+rVV10 is typically 20 to 30% too narrow, by our tests."], "structure": {"cell": {"a": 9.1, "b": 4.899, "c": 7.108}, "sites": [["P", "4c", 0.0943, 0.25, 0.1581], ["P", "4c", 0.2619, 0.25, 0.7972], ["O", "4c", 0.1425, 0.25, 0.6635], ["O", "4c", 0.2257, 0.25, 0.0146], ["O", "4c", 0.4443, 0.25, 0.4133], ["O", "8d", 0.1299, 0.0017, 0.2905]], "relaxed_in": "r²SCAN+rVV10", "starting_structure": "a measured one from the Crystallography Open Database"}, "values": {"conductivity_W_per_m_K": 7.9, "conductivity_by_axis_W_per_m_K": {"a": 4.1, "b": 14, "c": 5.5}, "isotopically_pure_conductivity_W_per_m_K": 8.0, "conductivity_in_100_nm_grains_W_per_m_K": 6.1, "conductivity_by_axis_within_one_100_nm_grain_W_per_m_K": {"a": 2.8, "b": 11, "c": 4.2}, "frequency_below_which_heat_is_carried_in_100_nm_grains_cm-1": {"50%": 126, "90%": 405}, "percent_of_heat_by_the_lowest_three_branches_in_100_nm_grains": 35, "lattice_thermal_diffusivity_mm2_per_s": 3.6, "isochoric_heat_capacity_MJ_per_m3_K": 2.18, "heat_carriers": {"median_free_path_nm": 18, "median_speed_km_per_s": 3.4, "median_lifetime_ps": 5.9, "percent_of_heat_capacity_that_carries_half_the_heat": 2.5}, "heat_carriers_along_the_best_direction": {"median_speed_km_per_s": 3.4, "median_lifetime_ps": 3.6, "percent_of_heat_capacity_that_carries_half_the_heat": 2.5}, "heat_carriers_along_the_worst_direction": {"median_speed_km_per_s": 2.4, "median_lifetime_ps": 12, "percent_of_heat_capacity_that_carries_half_the_heat": 0.54}, "frequency_below_which_heat_is_carried_cm-1": {"50%": 94, "90%": 385}, "percent_of_heat_by_frequency_cm-1": {"0 to 50": 21, "50 to 100": 30, "100 to 150": 17, "150 to 200": 6, "200 to 250": 5, "250 to 300": 4, "300 to 350": 5, "350 to 400": 4, "400 to 450": 3, "450 to 500": 1, "over 500": 4}, "percent_of_heat_by_branch": {"1": 17, "2": 17, "3": 12, "4": 8, "5": 5, "6": 2, "7 to 84": 40}, "modes_that_carry_the_most_heat": [{"branch": 2, "at": "q = (0, 1/9, 0)", "equivalent_wavevectors": 2, "frequency_cm-1": 34, "speed_km_per_s": 4.7, "lifetime_ps": 48, "percent_of_heat": 2.7}, {"branch": 1, "at": "q = (1/5, 1/9, 0)", "equivalent_wavevectors": 4, "frequency_cm-1": 40, "speed_km_per_s": 4.2, "lifetime_ps": 28, "percent_of_heat": 2.2}, {"branch": 4, "at": "q = (1/5, 1/9, 0)", "equivalent_wavevectors": 4, "frequency_cm-1": 79, "speed_km_per_s": 6.1, "lifetime_ps": 12, "percent_of_heat": 2.1}, {"branch": 3, "at": "q = (1/5, 0, 0)", "equivalent_wavevectors": 2, "frequency_cm-1": 35, "speed_km_per_s": 4.5, "lifetime_ps": 33, "percent_of_heat": 1.7}, {"branch": 2, "at": "q = (1/5, 1/9, 1/5)", "equivalent_wavevectors": 8, "frequency_cm-1": 54, "speed_km_per_s": 3.5, "lifetime_ps": 14, "percent_of_heat": 1.6}, {"branch": 4, "at": "q = (1/5, 1/9, 1/5)", "equivalent_wavevectors": 8, "frequency_cm-1": 92, "speed_km_per_s": 4.7, "lifetime_ps": 7.9, "percent_of_heat": 1.5}, {"branch": 5, "at": "q = (2/5, 1/9, 1/5)", "equivalent_wavevectors": 8, "frequency_cm-1": 101, "speed_km_per_s": 5.3, "lifetime_ps": 7.1, "percent_of_heat": 1.5}, {"branch": 3, "at": "q = (0, 1/9, 1/5)", "equivalent_wavevectors": 4, "frequency_cm-1": 83, "speed_km_per_s": 6.0, "lifetime_ps": 7.7, "percent_of_heat": 1.4}], "heat_capacity_weighted_anharmonic_linewidth_percent_of_frequency": 1.2, "cubic_forces_at_classical_thermal_displacements_percent_of_harmonic": 13, "four_phonon_percent_of_heat_carrying_phonons_scattering": 13, "tunnelling_percent_of_conductivity": 4}, "ground_state": {"method": "r²SCAN+rVV10", "program": "dft", "energy_above_hull_meV_per_atom": 0, "magnetic_order": "none"}, "notes_on_the_results": {"notes": ["The conductivity would be 16% higher without four-phonon scattering, and 1% lower in the relaxation-time approximation.", "Our own correction for the longest sound waves, which phono3py's mesh samples poorly, gives 10% of the conductivity.", "Tunnelling isn't calculated again for the mean values without four-phonon scattering, with one isotope of each element and in grains, but is held at 0.35 W/(m K).", "By the fitted force constants, the lowest optical mode at Γ is 63 cm⁻¹, moving the atoms mostly along c, with 56% of its kinetic energy on O (24% on O4 and 16% on O2) and 44% on P (30% on P2 and 14% on P1); and the lowest mode of the waves that double the cell, at q = (1/2, 0, 0), is 47 cm⁻¹, moving the atoms mostly along c, with 55% of its kinetic energy on O (23% on O4 and 14% on O2) and 45% on P (25% on P2 and 19% on P1).", "A separate calculation of its harmonic spectrum, by frozen waves, found no imaginary mode at its own wavevectors."]}, "run_times": {"this_property": ["Drawing of randomly displaced supercells: 3 s on 4 vCPUs (AMD EPYC).", "r²SCAN+rVV10 single point, 54 runs: from 7 s (84 atoms, 4 k-points) to 25 s (140 atoms, 6 k-points) on 16 vCPUs (AMD EPYC), summing to 12 min.", "r²SCAN DFPT permittivity and Born charges with their ground state (28 atoms, 36 k-points, further k-points of its own for the field's response): 15 s on 16 vCPUs (AMD EPYC).", "phono3py and FourPhonon, phonon Boltzmann transport with three-phonon scattering and randomly sampled four-phonon processes, after a fit of force constants to given forces (28 atoms, 225 three-phonon q-points): 5.0 min on 16 vCPUs (Intel Xeon).", "Together these used 4.6 vCPU-hours."]}}